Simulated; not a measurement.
{"formula": "Bi2(SeO4)(TeO3)2", "space_group": "C2/c", "property": "spin–orbit splittings at the band edges", "method": {"name": "r²SCAN with spin–orbit coupling", "program": "dft", "known_error": "In our tests on 11 semiconductors with no atom heavier than tellurium, r²SCAN's split-off energies were typically 5% under the measured ones (in Carrier and Wei, arXiv:cond-mat/0403409), while its gaps are usually too narrow, and its spin splittings have had only one test against measurement (Sakano et al., arXiv:1205.3005)."}, "notes": ["The bands, and so the gap, were made self-consistent with spin–orbit coupling, with no atom moved.", "The crystal has an inversion, which with time reversal keeps every level twofold, so no band's spins are split.", "The ground state's gap with the coupling is from another run, whose band edges were sought in another way.", "Coordinates of k are in the reciprocal axes of the conventional cell.", "The remaining notes are on the crystal's structure and ground state.", "With spin–orbit coupling a gap in r²SCAN is usually too narrow, so it needn't be nearer the real one than the gap without."], "caution": "The crystal's structure or ground state is in some doubt; see the notes after the results.", "structure": {"cell": {"a": 16.073, "b": 7.671, "c": 8.178, "beta": 112.18}, "sites": [["Bi", "8f", 0.184, 0.1519, 0.1485], ["Te", "8f", 0.1165, 0.4293, 0.4641], ["Se", "4e", 0, 0.9019, 0.25], ["O", "8f", 0.0146, 0.2195, 0.9253], ["O", "8f", 0.0916, 0.0226, 0.309], ["O", "8f", 0.1302, 0.3753, 0.2495], ["O", "8f", 0.1954, 0.2711, 0.6201], ["O", "8f", 0.2012, 0.3857, 0.0039]], "relaxed_in": "r²SCAN", "starting_structure": "a measured one from the Crystallography Open Database"}, "values": {"r²SCAN_gap_without_the_coupling_eV": 3.98, "r²SCAN_gap_with_the_coupling_eV": 3.67, "valence_top_at": "near k = (0.25, 0, 0.33)", "conduction_bottom_at": "near k = (0.83, 0, −0.17)", "valence_spin_splitting_meV": 0, "valence_spin_splitting_coefficient_α_eV_Å": 0, "conduction_spin_splitting_meV": 0, "conduction_spin_splitting_coefficient_α_eV_Å": 0}, "ground_state": {"method": "r²SCAN", "program": "dft", "energy_above_hull_meV_per_atom": 21, "magnetic_order": "none"}, "notes_on_the_results": {"notes": ["Without the coupling, neither edge is a threefold level that lies clear of the other bands, so no split-off energy is given.", "The remaining notes are on the crystal's structure and ground state.", "The ground state's band edges weren't searched for again with spin–orbit coupling, so its gap with that may be too wide.", "Without spin–orbit coupling, a wide gap in r²SCAN of an oxide of Bi is typically within about 10% of the measured edge of absorption."]}, "run_times": {"this_property": ["r²SCAN+SOC single point with band energies (30 atoms, 3×3×3 k-mesh, with a search for the band edges over many further k-points): 32 s on 16 vCPUs (AMD EPYC)."]}}